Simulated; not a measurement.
{"series": "On CaF₂(111), a reagent hands one acac to one Ca atom, and leaves with one of the surface's halogen atoms", "what_changes": "the reagent", "about": "These values are gathered from the members' own records, and the series may have further members that aren't given here. A pair of members is compared in the methods that have both. The methods disagree on it if two put it in opposite orders, each by more than any stated margin, and it's otherwise too close to tell if one is within that margin. Signs are counted likewise. A percentage is null where the mean size is within the margin. Agreement between methods doesn't show that they're right.", "quantities": [{"quantity": "the largest rise on the whole way from the reactants to the products, any desorption included, in eV", "methods_and_checks": ["A model of a step in thermal atomic layer etching. Materials and reagents are varied systematically, so this pair needn't be a known or workable etch. A star marks what is bound to the surface. Each gas is the one written molecule, though some would condense or form dimers, as those of Al and Ga do strongly. Plane-wave PAW DFT on slabs in the DFT code, with no zero-point terms. A learned potential proposed the structures, r²SCAN+rVV10 converged them, and any other method is a single point on those. This sort missed our check against the temperatures at which chlorosilanes begin to exchange Cl for F on fluoride powders, which tests only an order. Over 14 cases, the path's highest point over the free reagent in r²SCAN+rVV10 put 16 of 22 like pairs (73%) in the measured order, where the mark was 75% and chance gives 50%. No other reagent or sort of surface was tested. Si(CH₃)₄, which doesn't react, lay above SiCl₄ on 5 of the 5 fluorides that have both values, where the mark was 5 of 6. No single step's measured barrier was found. RPBE has no dispersion term, so can put a state that dispersion binds, as it does a large adsorbed molecule, far too high. The methods' agreement is therefore also counted without it. A search with twice the effort and another seed led DFT to a highest saddle or a product over 0.1 eV lower in 8 of 28 repeated cases (by up to 1.19 eV), and to another sort of outcome in 3. On bare oxides alone, it found a lower one in 4 of 7. "], "members": [{"member": "Hacac", "note": "F* + Hacac → acac* + HF. acac is acetylacetonate. H goes to a bridging F that isn't bonded to that Ca atom. In r²SCAN+rVV10 this path's own products lie 0.7 eV above the saddle. Its own record lists a doubt.", "r²SCAN+rVV10": 1.44, "HSE06-D3(BJ)": 1.33, "rev-vdW-DF2": 1.35, "RPBE": 1.27, "ωB97M-V": 1.36}, {"member": "Sn(acac)₂", "note": "F* + Sn(acac)₂ → acac* + SnF(acac). acac is acetylacetonate. Sn goes to a bridging F of the same Ca atom. The Sn–F bond is already made at the path's start, and its forming may have a barrier. In r²SCAN+rVV10 this path's own products lie 0.6 eV above the saddle. Its own record lists a doubt.", "r²SCAN+rVV10": 1.46, "HSE06-D3(BJ)": 1.41, "rev-vdW-DF2": 1.15, "RPBE": 1.31, "ωB97M-V": 1.41}], "agreement": {"margin": 0.03, "all methods but RPBE": {"on_each_member's_sign": {"agree": 2, "disagree": 0}, "on_each_pair's_order": {"agree": 0, "disagree": 1}}, "all methods": {"on_each_member's_sign": {"agree": 2, "disagree": 0}, "on_each_pair's_order": {"agree": 0, "disagree": 1}}, "HSE06-D3(BJ) against r²SCAN+rVV10": {"on_each_member's_sign": {"agree": 2, "disagree": 0}, "on_each_pair's_order": {"agree": 0, "disagree": 0, "too_close_to_tell": 1}, "mean_difference": -0.08, "mean_absolute_difference_as_percent_of_the_mean_size": 5.5, "mean_absolute_difference_in_changes_between_members_as_percent_of_their_mean_size": null}, "rev-vdW-DF2 against r²SCAN+rVV10": {"on_each_member's_sign": {"agree": 2, "disagree": 0}, "on_each_pair's_order": {"agree": 0, "disagree": 0, "too_close_to_tell": 1}, "mean_difference": -0.2, "mean_absolute_difference_as_percent_of_the_mean_size": 13.8, "mean_absolute_difference_in_changes_between_members_as_percent_of_their_mean_size": null}, "ωB97M-V against r²SCAN+rVV10": {"on_each_member's_sign": {"agree": 2, "disagree": 0}, "on_each_pair's_order": {"agree": 0, "disagree": 0, "too_close_to_tell": 1}, "mean_difference": -0.065, "mean_absolute_difference_as_percent_of_the_mean_size": 4.5, "mean_absolute_difference_in_changes_between_members_as_percent_of_their_mean_size": null}, "RPBE against r²SCAN+rVV10": {"on_each_member's_sign": {"agree": 2, "disagree": 0}, "on_each_pair's_order": {"agree": 0, "disagree": 0, "too_close_to_tell": 1}, "mean_difference": -0.16, "mean_absolute_difference_as_percent_of_the_mean_size": 11.0, "mean_absolute_difference_in_changes_between_members_as_percent_of_their_mean_size": null}}}, {"quantity": "the adsorption energy, in eV", "methods_and_checks": ["A model of a step in thermal atomic layer etching. Materials and reagents are varied systematically, so this pair needn't be a known or workable etch. A star marks what is bound to the surface. Each gas is the one written molecule, though some would condense or form dimers, as those of Al and Ga do strongly. Plane-wave PAW DFT on slabs in the DFT code, with no zero-point terms. A learned potential proposed the structures, r²SCAN+rVV10 converged them, and any other method is a single point on those. This sort missed our check against the temperatures at which chlorosilanes begin to exchange Cl for F on fluoride powders, which tests only an order. Over 14 cases, the path's highest point over the free reagent in r²SCAN+rVV10 put 16 of 22 like pairs (73%) in the measured order, where the mark was 75% and chance gives 50%. No other reagent or sort of surface was tested. Si(CH₃)₄, which doesn't react, lay above SiCl₄ on 5 of the 5 fluorides that have both values, where the mark was 5 of 6. No single step's measured barrier was found. RPBE has no dispersion term, so can put a state that dispersion binds, as it does a large adsorbed molecule, far too high. The methods' agreement is therefore also counted without it. A search with twice the effort and another seed led DFT to a highest saddle or a product over 0.1 eV lower in 8 of 28 repeated cases (by up to 1.19 eV), and to another sort of outcome in 3. On bare oxides alone, it found a lower one in 4 of 7. "], "members": [{"member": "Hacac", "note": "F* + Hacac → acac* + HF. acac is acetylacetonate. Its own record lists a doubt.", "r²SCAN+rVV10": -0.9, "HSE06-D3(BJ)": -0.9, "rev-vdW-DF2": -0.7, "RPBE": 0.17, "ωB97M-V": -0.9}, {"member": "Sn(acac)₂", "note": "F* + Sn(acac)₂ → acac* + SnF(acac). acac is acetylacetonate. The gas is bound as an adduct, by its Sn to the surface's F. Its own record lists a doubt.", "r²SCAN+rVV10": -1.14, "HSE06-D3(BJ)": -1.25, "rev-vdW-DF2": -0.84, "RPBE": 0.69, "ωB97M-V": -1.09}], "agreement": {"margin": 0.03, "all methods but RPBE": {"on_each_member's_sign": {"agree": 2, "disagree": 0}, "on_each_pair's_order": {"agree": 1, "disagree": 0}}, "all methods": {"on_each_member's_sign": {"agree": 0, "disagree": 2}, "on_each_pair's_order": {"agree": 0, "disagree": 1}}, "HSE06-D3(BJ) against r²SCAN+rVV10": {"on_each_member's_sign": {"agree": 2, "disagree": 0}, "on_each_pair's_order": {"agree": 1, "disagree": 0}, "mean_difference": -0.055, "mean_absolute_difference_as_percent_of_the_mean_size": 5.4, "mean_absolute_difference_in_changes_between_members_as_percent_of_their_mean_size": 45.8}, "rev-vdW-DF2 against r²SCAN+rVV10": {"on_each_member's_sign": {"agree": 2, "disagree": 0}, "on_each_pair's_order": {"agree": 1, "disagree": 0}, "mean_difference": 0.25, "mean_absolute_difference_as_percent_of_the_mean_size": 24.5, "mean_absolute_difference_in_changes_between_members_as_percent_of_their_mean_size": 41.7}, "ωB97M-V against r²SCAN+rVV10": {"on_each_member's_sign": {"agree": 2, "disagree": 0}, "on_each_pair's_order": {"agree": 1, "disagree": 0}, "mean_difference": 0.025, "mean_absolute_difference_as_percent_of_the_mean_size": 2.5, "mean_absolute_difference_in_changes_between_members_as_percent_of_their_mean_size": 20.8}, "RPBE against r²SCAN+rVV10": {"on_each_member's_sign": {"agree": 0, "disagree": 2}, "on_each_pair's_order": {"agree": 0, "disagree": 1}, "mean_difference": 1.45, "mean_absolute_difference_as_percent_of_the_mean_size": 142.2, "mean_absolute_difference_in_changes_between_members_as_percent_of_their_mean_size": 316.7}}}, {"quantity": "the reaction energy, in eV", "methods_and_checks": ["A model of a step in thermal atomic layer etching. Materials and reagents are varied systematically, so this pair needn't be a known or workable etch. A star marks what is bound to the surface. Each gas is the one written molecule, though some would condense or form dimers, as those of Al and Ga do strongly. Plane-wave PAW DFT on slabs in the DFT code, with no zero-point terms. A learned potential proposed the structures, r²SCAN+rVV10 converged them, and any other method is a single point on those. This sort missed our check against the temperatures at which chlorosilanes begin to exchange Cl for F on fluoride powders, which tests only an order. Over 14 cases, the path's highest point over the free reagent in r²SCAN+rVV10 put 16 of 22 like pairs (73%) in the measured order, where the mark was 75% and chance gives 50%. No other reagent or sort of surface was tested. Si(CH₃)₄, which doesn't react, lay above SiCl₄ on 5 of the 5 fluorides that have both values, where the mark was 5 of 6. No single step's measured barrier was found. RPBE has no dispersion term, so can put a state that dispersion binds, as it does a large adsorbed molecule, far too high. The methods' agreement is therefore also counted without it. A search with twice the effort and another seed led DFT to a highest saddle or a product over 0.1 eV lower in 8 of 28 repeated cases (by up to 1.19 eV), and to another sort of outcome in 3. On bare oxides alone, it found a lower one in 4 of 7. "], "members": [{"member": "Hacac", "note": "F* + Hacac → acac* + HF. acac is acetylacetonate. Its own record lists a doubt.", "r²SCAN+rVV10": 0.54, "HSE06-D3(BJ)": 0.43, "rev-vdW-DF2": 0.65, "RPBE": 1.27, "ωB97M-V": 0.46}, {"member": "Sn(acac)₂", "note": "F* + Sn(acac)₂ → acac* + SnF(acac). acac is acetylacetonate. Its own record lists a doubt.", "r²SCAN+rVV10": 0.27, "HSE06-D3(BJ)": 0.1, "rev-vdW-DF2": 0.3, "RPBE": 0.47, "ωB97M-V": 0.29}], "agreement": {"margin": 0.03, "all methods but RPBE": {"on_each_member's_sign": {"agree": 2, "disagree": 0}, "on_each_pair's_order": {"agree": 1, "disagree": 0}}, "all methods": {"on_each_member's_sign": {"agree": 2, "disagree": 0}, "on_each_pair's_order": {"agree": 1, "disagree": 0}}, "HSE06-D3(BJ) against r²SCAN+rVV10": {"on_each_member's_sign": {"agree": 2, "disagree": 0}, "on_each_pair's_order": {"agree": 1, "disagree": 0}, "mean_difference": -0.14, "mean_absolute_difference_as_percent_of_the_mean_size": 34.6, "mean_absolute_difference_in_changes_between_members_as_percent_of_their_mean_size": 22.2}, "rev-vdW-DF2 against r²SCAN+rVV10": {"on_each_member's_sign": {"agree": 2, "disagree": 0}, "on_each_pair's_order": {"agree": 1, "disagree": 0}, "mean_difference": 0.07, "mean_absolute_difference_as_percent_of_the_mean_size": 17.3, "mean_absolute_difference_in_changes_between_members_as_percent_of_their_mean_size": 29.6}, "ωB97M-V against r²SCAN+rVV10": {"on_each_member's_sign": {"agree": 2, "disagree": 0}, "on_each_pair's_order": {"agree": 1, "disagree": 0}, "mean_difference": -0.03, "mean_absolute_difference_as_percent_of_the_mean_size": 12.3, "mean_absolute_difference_in_changes_between_members_as_percent_of_their_mean_size": 37.0}, "RPBE against r²SCAN+rVV10": {"on_each_member's_sign": {"agree": 2, "disagree": 0}, "on_each_pair's_order": {"agree": 1, "disagree": 0}, "mean_difference": 0.465, "mean_absolute_difference_as_percent_of_the_mean_size": 114.8, "mean_absolute_difference_in_changes_between_members_as_percent_of_their_mean_size": 196.3}}}]}